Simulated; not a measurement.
{"material": "A free film of polar orthorhombic (Pmn2₁) HfO2 with (011) faces, 3 layers of cations thick, at its crystal's own lattice, bare", "series": ["A free film of HfO2 with faces that come from the fluorite cube's {111}, 3 layers of cations thick, at its crystal's own lattice, bare. What changes is the phase and its face.", "A free film of polar orthorhombic (Pmn2₁) HfO2 with (011) faces, at its crystal's own lattice, bare. What changes is the thickness."], "method": "Plane-wave PAW DFT in VASP 6.6.1, with static nuclei and a 600 eV cutoff, on a neutral periodic film of Hf12O24 with 14 Å of vacuum and a dipole correction. It was cut from the crystal's r²SCAN+rVV10 structure (indexed on a cell of 3.406, 5.131 and 3.787 Å at 90.0°, 90.0° and 90.0°), with a face of 6.811 × 7.230 Å at 61.9°. Energies are on a 1×2 k-mesh that is shifted off Γ. Levels are on a 2×2 one with Γ, which can miss a band's edge, and so are HSE06's energies, as differences from r²SCAN+rVV10's. One-shot HSE06 is HSE06's energy and levels on r²SCAN+rVV10's orbitals, without self-consistency. There is no vibrational energy, substrate or electrode. The learned potential PET-MAD, with an electrostatic term of ours, relaxed 458 arrangements of a face on 1 cut between the layers of cations, with the inside held, and then 26 whole films. It also relaxed 1 start made from the forms that like films take at another thickness or strain, in a smaller cell or in a like compound. With steps from PET-MAD, r²SCAN+rVV10 relaxed 4 structures, and this is the lowest. The others ended +0.96, +0.96 and +0.96 eV from it. One that only DFT keeps may have little or no barrier against leaving its phase. No larger cell was searched, and no other phase unless this film or a like one fell into it. Every atom was free, with no symmetry. The other functionals' values are single points on that structure and on its crystal's. By our own marks, a film keeps its phase if at most a twentieth of its middle layers' bonds break, as few are new, and as vectors they lie within 0.35 Å of the crystal's on average. A bond that moves by over 1.2 Å counts as broken.", "known_errors": ["r²SCAN+rVV10's bare surface energies, as means over Wulff shapes, against 17 measured on oxides, nearly all by calorimetry on powders: 28% off on average (our mark is 25%), and 7 are too large in size; the changes between them are 79% off (mark 50%), and 37 of 49 go the right way. This missed our marks. The measurements disagree too: monoclinic ZrO2 has 3.45 J/m² by its heat of solution (Radha et al., 2009), and 1.93 by that of adsorbing water (Drazin and Castro, 2015).", "r²SCAN+rVV10's shifts of the outer atoms, against 18 from diffraction on TiO2, Al2O3, MgO and ZnO: 64% off on average (our mark is 40%), and 12 are too large in size; 16 of 18 have the right sign. This missed our marks.", "The crystals' ionisation energies in HSE06, one-shot or self-consistent, against 9 from photoemission on oxides and GaN: 7% off on average (our mark is 10%), and 3 are too large in size; the changes between them are 71% off (mark 50%), and 24 of 27 go the right way. This missed our marks.", "A search with twice the effort, from another seed, found a lower form, by over 0.02 J/m², in 0 of 40 bare films that keep their phase. The largest gain was 0.00 J/m², or 0% of their mean surface energy.", "The records give the forms so found, but a film with no such start may have missed as much.", "In PBEsol, Quantum ESPRESSO's energies for each area differ from VASP's by 1.1% on average, in 82 of our bare films.", "On average over the 348 of our bare HfO2 films that had both, one-shot HSE06 differs from self-consistent HSE06 by 0.3% in the energy for each area, +0.05 eV (+0.6%) in the ionisation energy and +0.13 eV (+2.5%) in the gap.", "Another code, our DFT code, with its own PAW files, puts the polar, antipolar and tetragonal crystals' r²SCAN+rVV10 energies over the monoclinic's within 2.1 meV per cation of VASP's, and within 3.5%."], "doubts": ["Some of these results are doubtful; see the notes after them."], "thickness_at_the_crystal's_density_nm": 0.91, "r²SCAN+rVV10_phase": "Of the 50 bonds that its middle has as cut, it has broken 7, and it has made 3 new. As vectors they lie 0.67 Å from the crystal's. The coordination there is 6.8. So it has left its phase, as it was cut. Of the compound's crystals that we calculated, each turned and strained to fit, the nearest to its middle is monoclinic (P2₁/c), with the atoms a root-mean-square 0.16 Å off, and the next is non-polar orthorhombic (Pbcn), at 0.37 Å. That is no close fit.", "energies": {"about": "The film's energy over that of its crystal, for the area of its two faces, so it's their mean.", "excess_energy_J_per_m2": {"r²SCAN+rVV10": 1.333, "r²SCAN": 1.063, "PBEsol": 1.006, "LDA": 1.259, "one-shot HSE06": 0.903, "HSE06": 0.9, "spread_as_percent_of_the_main_value": 32}, "the_compound's_usual_phase": "monoclinic (P2₁/c)", "the_film's_energy_over_that_phase's_crystal_meV_per_cation": {"r²SCAN+rVV10": 712.2, "r²SCAN": 605.3, "PBEsol": 569.7, "LDA": 670.0, "one-shot HSE06": 544.3, "HSE06": 542.5}, "its_own_crystal's_part_of_that_meV_per_cation": {"r²SCAN+rVV10": 109.9, "r²SCAN": 125.0, "PBEsol": 115.1, "LDA": 101.0, "one-shot HSE06": 136.2, "HSE06": 135.6}}, "r²SCAN+rVV10_stress": {"about": "The film's stress beyond its crystal's, as the mean of its two faces. It's positive where a face would shrink, and x is along the cell's first axis.", "excess_stress_N_per_m": {"xx": 5.65, "yy": 0.67, "xy": 1.3}}, "r²SCAN+rVV10_polarisation": {"the_crystal's_bound_charge_by_formal_charges": "1.33 e on each face of the cell (49 μC/cm²), positive on the top"}, "levels_eV": {"the_top's_vacuum_over_the_bottom's": {"r²SCAN+rVV10": 0.0, "r²SCAN": 0.0, "PBEsol": 0.0, "LDA": 0.0, "HSE06": 0.0}, "about_the_edges": "Against the vacuum beside each face. The film's own edges are its last filled and first empty levels, wherever in the film they lie.", "the_film's_own_edges": {"r²SCAN+rVV10": {"top": {"ionisation_energy": 6.83, "electron_affinity": 2.34}, "bottom": {"ionisation_energy": 6.83, "electron_affinity": 2.34}, "gap": 4.49}, "one-shot HSE06": {"top": {"ionisation_energy": 7.58, "electron_affinity": 1.86}, "bottom": {"ionisation_energy": 7.58, "electron_affinity": 1.86}, "gap": 5.72}, "HSE06": {"top": {"ionisation_energy": 7.53, "electron_affinity": 1.94}, "bottom": {"ionisation_energy": 7.53, "electron_affinity": 1.94}, "gap": 5.59}}}, "r²SCAN+rVV10_structure": {"about": "Coordinations are Hoppe's effective ones, with their weighted bond lengths. An anion's charge is Bader's, with its hydrogens'. A face's anions are those down to 1.2 Å under its outer layer of cations.", "space_group_within_0.05_A": "P-1", "its_cut_leaves_two_like_faces": false, "the_crystal": {"coordination": 6.7, "bond_A": 2.128, "bader_charge_e": 2.66, "anions": ["4 O on 3 cations at 2.09 Å, -1.32 e", "4 O on 4 cations at 2.19 Å, -1.35 e"]}, "layers_of_cations_from_the_top": {"coordination": [5.8, 6.8, 5.8], "bond_A": [2.107, 2.123, 2.107], "bader_charge_e": [2.63, 2.67, 2.63]}, "spacings_between_them_A": [3.161, 3.161], "their_changes_from_the_crystal's_percent": [3.7, 3.7], "each_face's_anions_and_any_foreign_ones_inside": {"top": ["1 O on 2 cations at 1.98 Å, -1.22 e", "4 O on 3 cations at 2.13 Å, -1.33 e", "2 O on 4 cations at 2.19 Å, -1.35 e"], "bottom": ["1 O on 2 cations at 1.98 Å, -1.22 e", "4 O on 3 cations at 2.13 Å, -1.33 e", "2 O on 4 cations at 2.19 Å, -1.35 e"]}, "cell_A": [[6.811, 0.0, 0.0], [3.406, 6.378, 0.0], [0.0, 0.0, 22.8]], "fractional_positions": {"O": "0.7617 0.0634 0.6924; 0.1531 0.1809 0.6733; 0.6864 0.6875 0.6701; 0.1298 0.7175 0.6511; 0.3870 0.3461 0.6399; 0.7959 0.3642 0.6064; 0.3493 0.8859 0.5985; 0.7346 0.9751 0.5851; 0.0656 0.4589 0.5539; 0.4472 0.5466 0.5386; 0.9996 0.0692 0.5308; 0.6822 0.7121 0.5007; 0.4140 0.1006 0.4993; 0.0966 0.7436 0.4692; 0.6489 0.2662 0.4614; 0.0306 0.3538 0.4461; 0.3615 0.8377 0.4149; 0.7469 0.9268 0.4015; 0.3002 0.4486 0.3936; 0.7092 0.4667 0.3601; 0.9663 0.0953 0.3489; 0.4098 0.1253 0.3299; 0.9431 0.6318 0.3267; 0.3345 0.7493 0.3076", "Hf": "0.5249 0.0256 0.6524; 0.0322 0.4791 0.6409; 0.9812 0.0343 0.6316; 0.4714 0.5836 0.6296; 0.8112 0.4003 0.5146; 0.3258 0.8644 0.5041; 0.7705 0.9483 0.4959; 0.2850 0.4124 0.4854; 0.6248 0.2292 0.3704; 0.1150 0.7785 0.3684; 0.0640 0.3336 0.3591; 0.5713 0.7871 0.3476"}}, "notes_on_the_results": {"doubts": ["This film has left the phase that it was cut from, so its values are those of what it became, and its energy for each area isn't that phase's surface energy. "]}, "run_times": ["a crystal's r²SCAN+rVV10 relaxation in VASP, with steps from PET-MAD, 6 runs (12 atoms): 264 to 519 s each on 8 vCPUs (AMD EPYC).", "a search of the faces with the learned potential PET-MAD, 2 runs (36 atoms): 364 to 595 s each on 16 vCPUs (AMD EPYC).", "a film's r²SCAN+rVV10 relaxation in VASP, with steps from PET-MAD, 5 runs (36 atoms): 269 to 2,241 s each on 16 vCPUs (AMD EPYC, Intel Xeon).", "relaxations with the learned potential PET-MAD (36 atoms): 77 s on 8 vCPUs (AMD EPYC).", "a film's single points in VASP, in r²SCAN+rVV10, r²SCAN, PBEsol and the LDA, with Bader's charges by critic2 (36 atoms): 592 s on 16 vCPUs (Intel Xeon).", "a film's one-shot HSE06 single point in VASP, after one in r²SCAN+rVV10 (36 atoms): 495 s on 16 vCPUs (Intel Xeon).", "a film's HSE06 single point in VASP, after one in r²SCAN+rVV10 (36 atoms): 2,293 s on 32 vCPUs (Intel Xeon).", "a crystal's single points in VASP, in r²SCAN+rVV10, r²SCAN, PBEsol and the LDA, with Bader's charges by critic2, 2 runs (12 atoms): 158 to 302 s each on 8 vCPUs (AMD EPYC, Intel Xeon).", "a crystal's one-shot HSE06 single point in VASP, after one in r²SCAN+rVV10, 3 runs (12 atoms): 135 to 183 s each on 8 vCPUs (AMD EPYC).", "a crystal's HSE06 single point in VASP, after one in r²SCAN+rVV10, 3 runs (12 atoms): 583 to 935 s each on 32 vCPUs (AMD EPYC).", "a crystal's r²SCAN+rVV10 relaxation in VASP, with steps from PET-MAD, 3 runs (12 to 24 atoms): 415 to 482 s each on 16 vCPUs (AMD EPYC).", "a crystal's single points in VASP, in r²SCAN+rVV10, r²SCAN, PBEsol and the LDA, with Bader's charges by critic2 (12 atoms): 176 s on 16 vCPUs (AMD EPYC)."]}